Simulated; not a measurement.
{"formula": "NaTl3Be2F8", "space_group": "P-3m1", "property": "electric field gradients and quadrupole couplings", "method": {"name": "r²SCAN", "program": "dft", "known_error": "In our tests on 74 crystals, 83 quadrupole couplings of various elements lay typically 10% from the measured ones, and within 25% four times in five, though small ones can be far off."}, "notes": ["The gradients are for atoms at rest. Vzz is the tensor's principal value of largest size. A coupling is the size of eQVzz/h, for the isotope's tabulated quadrupole moment Q (Stone, IAEA, INDC(NDS)-0833, 2021). A site's number counts its element's sites in the structure's order.", "Spin–orbit coupling is left out, which can move the gradients at and beside Tl. In our tests it moved some heavy elements' by next to nothing, and Bi's in Bi₂Se₃ by over half.", "We haven't compared a gradient at Tl1 and Tl2 with measurement, so the known error doesn't cover it.", "The remaining notes are on the crystal's structure and ground state.", "Without spin–orbit coupling, the gap in r²SCAN of a halide of Tl or Pb is typically about 10% too narrow.", "With spin–orbit coupling a gap in r²SCAN is usually too narrow, so it needn't be nearer the real one than the gap without."], "values": {"sites": {"Na": {"Vzz_1e21_V_per_m2": -0.186, "asymmetry": 0.0, "Vzz_axis": "along c", "isotope": "23Na", "quadrupole_coupling_size_MHz": 0.468, "highest_NQR_line_MHz": 0.234}, "Tl1": {"Vzz_1e21_V_per_m2": -4.6, "asymmetry": 0.0}, "Tl2": {"Vzz_1e21_V_per_m2": -0.194, "asymmetry": 0.0}, "Be": {"Vzz_1e21_V_per_m2": -0.144, "asymmetry": 0.0, "isotope": "9Be", "quadrupole_coupling_size_MHz": 0.184, "highest_NQR_line_MHz": 0.092}, "F1": {"Vzz_1e21_V_per_m2": 6.09, "asymmetry": 0.0}, "F2": {"Vzz_1e21_V_per_m2": 4.88, "asymmetry": 0.12}}}, "structure": {"cell": {"a": 5.724, "c": 7.459}, "sites": [["Na", "1a", 0, 0, 0], ["Tl", "1b", 0, 0, 0.5], ["Tl", "2d", "1/3", "2/3", 0.1864], ["Be", "2d", "1/3", "2/3", 0.7388], ["F", "2d", "1/3", "2/3", 0.5344], ["F", "6i", 0.1851, 0.8149, 0.8128]], "relaxed_in": "r²SCAN", "starting_structure": "a calculated one from the Materials Project"}, "ground_state": {"method": "r²SCAN", "program": "dft", "energy_above_hull_meV_per_atom": 0, "magnetic_order": "none"}, "run_times": {"this_property": ["r²SCAN single point with electric field gradients (14 atoms, 240 k-points): 7 s on 4 vCPUs (AMD EPYC)."]}}